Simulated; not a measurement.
{"formula": "LiCdIn2Cl5", "space_group": "Cmc2_1", "property": "orbital make-up of the electronic states", "method": {"name": "r²SCAN+rVV10, with Löwdin's projections of the states", "program": "our DFT code", "known_error": "In our tests on 61 crystals, our DFT code and VASP agreed within 0.05 eV on a centre and 1 point on a share nine times in ten, but another choice of orbitals often changes a share by 10 to 60% of itself, and typically moves a centre by 0.1 eV, or by 0.3 for an early metal's d and 0.7 for a metal's p."}, "notes": ["Our DFT code projects the states on free atoms' orbitals, made orthogonal by Löwdin's method, and our own script averages over energy, so counts and shares are approximate.", "A shell's centre is the mean energy of the middle 80% of its filled states, over all its element's atoms, and its marks are the means around their 10% and 90% points. Its count includes its share of the bonds, so a formally empty shell has one too.", "In our tests against measurement (in arXiv:1505.05245 and arXiv:2007.11150), r²SCAN put the d states of Zn and Cd 1.6 to 3.2 eV too high.", "Energies are from the valence-band top, and states are counted down to −17 eV. A shell may have gaps between its marks, so its centre is a mean and needn't be a level. Weight in a distant band can pull a mark far out, and the centre too.", "The shares of the highest filled and the lowest empty state are means over any states that are degenerate with them. Those within 0.3 eV can differ, since a flatter band nearby can outweigh that state.", "The rest of the states lies in shells that aren't named, such as most elements' outer s, or in no orbital, as between the atoms. Most metals' empty p shells aren't projected on, so their neighbours' counts and shares take in part of that weight.", "These states are calculated without spin–orbit coupling, which would split In 5p.", "The remaining notes are on the crystal's structure and ground state.", "The gap of a halide in r²SCAN+rVV10 is typically 25 to 35% too narrow, by our tests."], "structure": {"cell": {"a": 3.932, "b": 17.553, "c": 13.373}, "sites": [["Li", "4a", 0, 0.0487, 0], ["Cd", "4a", 0, 0.2957, 0.4217], ["In", "4a", 0, 0.3662, 0.1264], ["In", "4a", 0, 0.3988, 0.7664], ["Cl", "4a", 0, 0.0078, 0.6562], ["Cl", "4a", 0, 0.1474, 0.4399], ["Cl", "4a", 0, 0.1827, 0.0537], ["Cl", "4a", 0, 0.2132, 0.7919], ["Cl", "4a", 0, 0.4496, 0.4038]], "relaxed_in": "r²SCAN+rVV10", "starting_structure": "a calculated one from the Alexandria database"}, "values": {"filled_shells": {"Cd 4d": {"electrons_per_atom": 10.0, "centre_eV": -8.41, "lower_mark_eV": -8.6, "upper_mark_eV": -8.0}, "In 5s": {"electrons_per_atom": 1.9, "centre_eV": -2.35, "lower_mark_eV": -5.1, "upper_mark_eV": -0.4}, "In 5p": {"electrons_per_atom": 0.8, "centre_eV": null, "lower_mark_eV": null, "upper_mark_eV": -2.0}, "Cl 3p": {"electrons_per_atom": 5.6, "centre_eV": -3.27, "lower_mark_eV": -4.8, "upper_mark_eV": -2.1}}, "shares_within_0.3_eV_of_the_valence_band_top_percent": {"In 5s": 54, "Cl 3p": 40, "In 5p": 4, "the rest": 2}, "shares_within_0.3_eV_of_the_conduction_band_bottom_percent": {"In 5p": 64, "Cl 3p": 9, "In 5s": 1, "the rest": 26}, "shares_of_the_highest_filled_state_percent": {"In 5s": 52, "Cl 3p": 44, "In 5p": 2, "the rest": 2}, "shares_of_the_lowest_empty_state_percent": {"In 5p": 82, "Cl 3p": 5, "the rest": 12}}, "ground_state": {"method": "r²SCAN+rVV10", "program": "our DFT code", "energy_above_hull_meV_per_atom": 32, "magnetic_order": "none"}, "notes_on_the_results": {"notes": ["Part of In 5p lies far down, among the s bands, which pull its lower mark down to −15.5 eV, and can pull its centre too, which comes out at −5.75 eV, so neither is given as a value."]}, "run_times": {"this_property": ["Our DFT code, r²SCAN+rVV10 single point with density of states (18 atoms, 147 k-points, 1,125-point k-mesh for the density of states): 3.4 min on 16 vCPUs (Intel Xeon)."]}}